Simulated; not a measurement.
{"formula": "RuAs2", "space_group": "Pnnm", "property": "relaxed structure and ground state", "method": {"name": "PBE0", "program": "dft", "in_general": "The crystal is relaxed with density functional theory in a plane-wave PAW code, using PBE0, a hybrid functional with a quarter of exact exchange, with spin. DFT starts from a learned potential's guess (PET-MAD or PET-OMat) where that lies near the starting structure, and from the starting structure too where the guess goes far. A few collinear magnetic orders are tried wherever a moment survives, and the relaxation keeps the starting symmetry unless such an order lowers it. All this is at 0 K, for perfectly ordered crystals, without zero-point energy, spin–orbit coupling, a Hubbard U or long-range dispersion forces. Here r²SCAN relaxes each crystal first and searches its magnetic orders. PBE0 then relaxes it again on a coarser k-mesh, and its energy is corrected to the usual mesh by the change that r²SCAN shows between the two. In HSE06, where we tested it, that leaves an error of about 2 meV per atom in an insulator, and up to 20 in a metal. Where both functionals give a crystal no moments and a gap of over 0.15 eV, and r²SCAN shows that the coarser mesh displaces its structure, that is corrected in the same way."}, "values": {"volume_Å3_per_atom": 16.52, "density_g_per_cm3": 8.41, "formation_energy_eV_per_atom": -0.61, "band_gap_eV": 1.59, "least_direct_gap_eV": 2.24, "magnetic_order": "none"}, "structure": {"cell": {"a": 5.408, "b": 6.179, "c": 2.966}, "sites": [["Ru", "2a", 0, 0, 0], ["As", "4g", 0.1703, 0.367, 0]], "relaxed_in": "PBE0", "starting_structure": "a measured one from the Crystallography Open Database", "before_relaxation": {"space_group": "Pnnm", "cell": {"a": 5.428, "b": 6.183, "c": 2.968}, "sites": [["Ru", "2a", 0, 0, 0], ["As", "4g", 0.17, 0.3666, 0]]}}, "measured": ["Measured at an unlisted temperature: a = 5.428 Å, b = 6.183 Å and c = 2.968 Å (Acta Chemica Scandinavica A 31, 253, 1977; COD 9009914). The relaxed volume is 0.5% smaller. In the measured cell, the relaxed fractional coordinates put every atom within 0.01 Å of its measured place."], "notes_on_the_results": {"notes": ["Relaxed RuAs₂: space group Pnnm, 6 atoms in the primitive cell, 16.52 Å³ per atom, 8.41 g/cm³", "Neighbours: Ru has 6 As (2 at 2.45 and 4 at 2.46 Å) and 2 Ru at 2.97 Å [RuAs₆ octahedron, angles 74 to 106°]. As has 3 Ru (1 at 2.45 and 2 at 2.46 Å) and 1 As at 2.47 Å.", "Formation energy: −0.610 eV per atom, from hcp Ru (space group P6_3/mmc) and grey As (space group R-3m).", "Magnetism: no moments. No lower state with moments came from a search in r²SCAN, or from a start with high spins in PBE0.", "r²SCAN had relaxed the crystal to 16.86 Å³ per atom.", "Band gap (PBE0): 1.59 eV, indirect, from a point near k = (0.5, 0.5, 0.16) to a point near k = (0, 0, 0.22). The least direct gap is 2.24 eV, at a point near k = (0, 0.24, 0.25). On this structure r²SCAN's gap is 0.57 eV, and its least direct gap is 0.97 eV. Here k is in the reciprocal axes of the conventional cell."]}, "run_times": {"this_calculation": ["r²SCAN single point, 5 runs (6 atoms): from 3 s (72 k-points) to 7 s (480 k-points) on 4 vCPUs (AMD EPYC), summing to 27 s.", "r²SCAN relaxation (6 atoms, 168 k-points, 6 steps): 7 s on 4 vCPUs (AMD EPYC).", "PBE0 single point, 3 runs (6 atoms): from 9 s (72 k-points) to 31 s (72 k-points, spin-polarised) on 16 vCPUs (AMD EPYC), summing to 53 s.", "PBE0 single point (6 atoms, 72 k-points, spin-polarised): 70 s on 16 vCPUs (Intel Xeon).", "PBE0 relaxation (6 atoms, 72 k-points, 6 steps): 27 s on 16 vCPUs (AMD EPYC).", "r²SCAN single point with band energies, 4 runs (6 atoms, 240 k-points): from 4 s (bands at 25 k-points) to 7 s (bands at 227 k-points) on 4 vCPUs (AMD EPYC), summing to 20 s.", "PBE0 single point with band energies (6 atoms, 225 k-points, bands at 8 k-points): 33 s on 16 vCPUs (Intel Xeon).", "Together these used 52 vCPU-minutes."]}}